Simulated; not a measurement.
{"formula": "ZrCo2", "space_group": "Fd-3m", "property": "relaxed structure and ground state", "method": {"name": "r²SCAN", "program": "dft", "in_general": "The crystal is relaxed with density functional theory in a plane-wave PAW code, using r²SCAN, a meta-GGA functional, with spin. DFT starts from a learned potential's guess (PET-MAD or PET-OMat) where that lies near the starting structure, and from the starting structure too where the guess goes far. A few collinear magnetic orders are tried wherever a moment survives, and the relaxation keeps the starting symmetry unless such an order lowers it. All this is at 0 K, for perfectly ordered crystals, without zero-point energy, spin–orbit coupling, a Hubbard U or long-range dispersion forces.", "caveats": ["In our tests r²SCAN made most magnetic metals' net moments too large, a few by over half. A weak moment can be several times too large, and even a large one may not be real.", "r²SCAN puts the magnetic metals Cr, Fe and Co too low in energy beside many of their compounds, so one that has been made can seem unstable, most of all where that element is among its competing phases. In our tests, the formation energies of CoSb, Co₂P, Zr₂Co, HfCo₂, FeGe, FeSi and Cr₃Si lay about 0.1 to 0.2 eV per atom above measured ones, but those of Pt's alloys with Cr or Fe (CrPt₃, FePt, FePt₃ and Fe₃Pt) lay about as far below."]}, "notes": ["r²SCAN puts the magnetic metals Cr, Fe and Co too low in energy beside many of their compounds, so one that has been made can seem unstable, most of all where that element is among its competing phases. In our tests, the formation energies of CoSb, Co₂P, Zr₂Co, HfCo₂, FeGe, FeSi and Cr₃Si lay about 0.1 to 0.2 eV per atom above measured ones, but those of Pt's alloys with Cr or Fe (CrPt₃, FePt, FePt₃ and Fe₃Pt) lay about as far below.", "In our tests r²SCAN made most magnetic metals' net moments too large, a few by over half. A weak moment can be several times too large, and even a large one may not be real."], "structure": {"origin_choice": 2, "cell": {"a": 6.946}, "sites": [["Zr", "8a", 0.125, 0.125, 0.125], ["Co", "16d", 0.5, 0.5, 0.5]], "relaxed_in": "r²SCAN", "starting_structure": "a measured one from the Crystallography Open Database", "before_relaxation": {"space_group": "Fd-3m", "origin_choice": 2, "cell": {"a": 6.933}, "sites": [["Zr", "8a", 0.125, 0.125, 0.125], ["Co", "16d", 0.5, 0.5, 0.5]]}}, "values": {"volume_Å3_per_atom": 13.96, "density_g_per_cm3": 8.29, "formation_energy_eV_per_atom": -0.214, "cohesive_energy_eV_per_atom": 5.26, "band_gap_eV": 0.0, "magnetic_order": "ferromagnetic", "net_spin_moment_μB_per_formula_unit": 2.03, "largest_atomic_spin_moment_μB": 1.39}, "measured": ["Measured at an unlisted temperature: a = 6.933 Å (Journal of Alloys and Compounds 356, 69, 2003; COD 1532069). The relaxed volume is 0.6% larger."], "notes_on_the_results": {"notes": ["Relaxed ZrCo₂: space group Fd-3m, 6 atoms in the primitive cell, 13.96 Å³ per atom, 8.29 g/cm³", "Neighbours: Zr has 12 Co at 2.88 Å and 4 Zr at 3.01 Å. Co has 6 Co at 2.46 Å and 6 Zr at 2.88 Å [icosahedron].", "Formation energy: −0.214 eV per atom, from ω-Zr (space group P6/mmm, lower in r²SCAN than its usual form) and ferromagnetic fcc Co (space group Fm-3m, lower in r²SCAN than its usual form).", "Cohesive energy: 5.26 eV per atom, from free atoms. The elements' own are Zr 5.69, Co 4.73. The calculated values leave out spin–orbit coupling, which lowers the cohesive energy of this crystal by 0.10 eV per atom, to 5.16. That estimate has only the changes in the elements' own cohesive energies.", "Magnetism: ferromagnetic, with a net moment of 2.03 μB per formula unit (μ₀M = 0.564 T). The moments within atomic spheres, whose radii are about 0.4 of each atom's shortest bond and so grow with it, are Zr −0.35, Co 1.39 μB. The opposed moments on Zr are too small to count in the order's name, and over 0.5 μB they would make it ferrimagnetic.", "This is the lowest state found from seven collinear starts. On the structure relaxed from parallel spins, rougher runs with fewer k-points give the states these energies in meV per Co, by the share of Co–Co pairs that are opposed: parallel, 0; 1/4 at 2.46 Å and half at 4.25 Å, +54; 1/3 at 2.46 Å and 2/3 at 4.25 Å, +87; 2/3 at 2.46 Å and 1/3 at 4.25 Å, +113. With each relaxed and with the full k-points, the best other state lies 47 meV per Co higher. The list leaves out further states, from +113 up.", "Band gap (r²SCAN): none, so it is a metal. The density of states at the Fermi level, averaged over about 0.1 eV, is 0.63 per eV per atom. Its spin polarisation is 33%, in favour of the majority spin."]}, "run_times": {"this_calculation": ["r²SCAN single point, 11 runs: from 4 s (6 atoms, 7×7×7 k-mesh, light settings) to 30 s (12 atoms, 256 k-points, spin-polarised, light settings) on 4 vCPUs, summing to 2.2 min.", "r²SCAN single point (12 atoms, 500 k-points, spin-polarised): 24 s on 16 vCPUs (AMD EPYC).", "r²SCAN relaxation (6 atoms, 8×8×8 k-mesh, spin-polarised, 5 steps): 13 s on 4 vCPUs (AMD EPYC).", "r²SCAN relaxation, 3 runs (spin-polarised): from 11 s (6 atoms, 432 k-points, 2 steps) to 44 s (12 atoms, 256 k-points, 8 steps) on 16 vCPUs, summing to 82 s.", "r²SCAN single point (6 atoms, 7×7×7 k-mesh, spin-polarised, light settings): 6 s on 4 vCPUs (AMD EPYC).", "r²SCAN single point with band energies (6 atoms, 1,024 k-points, bands at 108 k-points, spin-polarised): 18 s on 4 vCPUs (AMD EPYC).", "Together these used 39 vCPU-minutes."]}}